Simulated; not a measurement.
{"formula": "BaSi4O9", "space_group": "P321", "property": "point defect", "of": {"defect": "P on Si's site", "site": ["Si", "6g", 0.1477, 0.6649, 0.4125]}, "method": {"name": "DD-RSH-CAM supercell at one k-point, with the atoms held where r²SCAN left them after a search in PBEsol, and corrected for its size", "program": "VASP 6.6.1, with our DFT code for the band gap and the permittivities, and pydefect 0.10.1 for the correction", "known_error": "Seventeen donors' levels were 0.19 eV from measured ones on average, but the six deeper than 0.1 eV were 0.4 off and the worst 1.7."}, "notes": ["Only the nearest neighbours are listed, so longer bonds may be left out.", "In our tests on nine oxides of Zn, Cd or main-group metals, DD-RSH-CAM's gap was always wider than the measured one, by 0.7 eV on average. So this gap may be too wide, and levels may lie nearer one edge or both than is given.", "The remaining notes are on the crystal's structure and ground state.", "The measured crystal that matches it was made under high pressure, and may be only metastable at normal pressure.", "A real form can lie above another if it is made at high pressure or temperature. DFT can also misrank two forms, as r²SCAN puts rutile above anatase, and hcp Co above bcc.", "The gap in r²SCAN is typically 20 to 30% too narrow, by our tests."], "caution": "Some of these results are doubtful; see the notes after them.", "values": {"host_band_gap_eV": 8.71, "stable_charges": [1, -1], "transition_levels": [{"charges": "+1/-1", "above_valence_band_eV": 6.8, "below_conduction_band_eV": 1.91}]}, "structure": {"cell": {"a": 11.266, "c": 4.487}, "sites": [["Ba", "3e", 0.3343, 0, 0], ["Si", "1a", 0, 0, 0], ["Si", "2d", "1/3", "2/3", 0.9032], ["Si", "3f", 0.8188, 0, 0.5], ["Si", "6g", 0.1477, 0.6649, 0.4125], ["O", "3f", 0.5289, 0, 0.5], ["O", "6g", 0.0713, 0.1491, 0.7657], ["O", "6g", 0.1114, 0.7863, 0.33], ["O", "6g", 0.186, 0.6018, 0.1308], ["O", "6g", 0.2586, 0.7406, 0.6759]], "relaxed_in": "r²SCAN", "starting_structure": "a measured one from the Crystallography Open Database"}, "ground_state": {"method": "r²SCAN", "program": "our DFT code", "energy_above_hull_meV_per_atom": 30, "magnetic_order": "none"}, "notes_on_the_results": {"notes": ["Charges from +1 to −1 were calculated, in a supercell of 126 atoms whose images lie 11.3 Å apart. There, at one mean-value k-point, away from Γ, VASP relaxed 13 defect structures with PBEsol, and then, with r²SCAN, the best at each charge that the defect held. A relaxation stops, often at its first step in the second functional, once it is predicted to gain under 4 meV more in the first or 8 meV in the second, and that gain is counted. One that runs out of steps may have up to 50 meV left. The size correction (after Kumagai and Oba) uses a static permittivity of 8.3 to 9.2 by axis. Of three sites it is on the one that is lowest at a charge of +1, by 0.48 and 0.77 eV in PBEsol. Its other charges were started only there, and on another site its levels may differ. Of the four sites that Si has, only three were calculated.", "VASP then ran DD-RSH-CAM on three of the defect's structures and on the perfect cell, with the atoms held. Those are the states that were stable in r²SCAN or might become so, and the hybrid hasn't tested any other charge. The valence-band top is the perfect cell's highest level, moved by r²SCAN's step from its k-point to the true top, and the gap of 8.7 eV is DD-RSH-CAM's by our DFT code. DD-RSH-CAM's share of exact exchange falls from 100% at short range to 35% at long range, which is the inverse of the crystal's electronic permittivity, and is half way between at 0.3 Å.", "As the Fermi level rises through the gap, the defect's charge goes from +1 to −1. (+1/−1) lies 6.80 eV above the valence-band top and 1.91 eV below the conduction-band bottom. It takes more than one electron at once (negative U), and there the charge 0 lies 0.75 eV higher.", "Counting from the valence-band top, the study from r²SCAN's energies, in HSE06's gap of 6.5 eV, has (+1/−1) at 5.00 eV. That puts (+1/−1) 1.46 eV below HSE06's conduction-band bottom.", "At a charge of +1, it has 4 O at 1.52 to 1.56 Å, where Si had 4 O at 1.61 to 1.65 Å. At a charge of −1, it has 3 O at 1.59 to 1.71 Å, where Si had 4 O at 1.61 to 1.65 Å (of which 1 O is now 2.26 Å away), and lies 0.3 Å off the site, and 2 O atoms have moved 0.7 to 0.8 Å off their sites.", "At a charge of −1, DD-RSH-CAM leaves a force of 1.3 eV/Å, net of any in the perfect cell, on an atom, so that state might gain up to some tenths of an eV by relaxing.", "The remaining notes are on the crystal's structure and ground state.", "The crystal's relaxation began in space group P3 with 42 atoms in the primitive cell, and ended within 0.03 Å of the higher symmetry of space group P321.", "Another structure of this formula, one from the Materials Project in space group P-6c2, lies 21 meV per atom below the crystal."]}, "run_times": {"this_property": ["Our DFT code, r²SCAN DFPT permittivity and Born charges with their ground state (42 atoms, 20 k-points, further k-points of its own for the field's response): 3.2 min on 4 vCPUs (Intel Xeon Platinum 8124M).", "Our DFT code, RPA@r²SCAN dielectric matrix at one q-point with its ground state (42 atoms, 2 k-points, 2,058 empty bands, 150 eV screening cutoff): 2.1 min on 16 vCPUs (AMD EPYC).", "Our DFT code, DD-RSH-CAM single point (42 atoms, 20 k-points): 2.8 min on 16 vCPUs (AMD EPYC).", "Our DFT code, DD-RSH-CAM's screened stand-in single point with band energies (42 atoms, 20 k-points, bands at 1 k-point): 2.8 min on 16 vCPUs (AMD EPYC).", "Our DFT code, r²SCAN single point (42 atoms, 20 k-points): 67 s on 4 vCPUs (AMD EPYC 7R43).", "Our DFT code, HSE06 single point with band energies (42 atoms, 20 k-points, bands at 1 k-point): 3.0 min on 16 vCPUs (AMD EPYC).", "Our DFT code, r²SCAN single point with band energies (42 atoms, 45 k-points, bands at 4 k-points): 14 s on 16 vCPUs (AMD EPYC).", "Our DFT code, r²SCAN DFPT Γ-point phonons, permittivity and Born charges with their ground state (42 atoms, 20 k-points, further k-points of its own for the field's response): 2.5 min on 16 vCPUs (AMD EPYC).", "pydefect, finite-size charge corrections, 14 runs: 2 to 4 s each on 4 vCPUs, summing to 43 s.", "Its runs, timed or not, include those on the perfect crystal, and the semilocal search for the defect's structures."]}}